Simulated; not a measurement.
{"formula": "Co3RhTe8", "space_group": "C2/m", "property": "electric field gradients and quadrupole couplings", "method": {"name": "r²SCAN+rVV10", "program": "dft", "known_error": "In our tests on 74 crystals, 83 quadrupole couplings of various elements lay typically 10% from the measured ones, and within 25% four times in five, though small ones can be far off."}, "notes": ["The gradients are for atoms at rest. Vzz is the tensor's principal value of largest size. A coupling is the size of eQVzz/h, for the isotope's tabulated quadrupole moment Q (Stone, IAEA, INDC(NDS)-0833, 2021). A site's number counts its element's sites in the structure's order.", "Spin–orbit coupling is left out, which can move the gradients at and beside Te. In our tests it moved some heavy elements' by next to nothing, and Bi's in Bi₂Se₃ by over half."], "caution": "Some of these results are doubtful; see the notes after them.", "structure": {"cell": {"a": 11.036, "b": 7.579, "c": 8.584, "beta": 130.04}, "sites": [["Co", "2a", 0, 0, 0], ["Co", "4f", 0.25, 0.25, 0.5], ["Rh", "2b", 0, 0.5, 0], ["Te", "4i", 0.0482, 0, 0.3327], ["Te", "4i", 0.4495, 0, 0.6566], ["Te", "8j", 0.2083, 0.2422, 0.1724]], "relaxed_in": "r²SCAN+rVV10", "starting_structure": "a calculated one from the Alexandria database"}, "values": {"sites": {"Co1": {"Vzz_1e21_V_per_m2": 1.96, "asymmetry": 0.04, "Vzz_axis": "at 50° to its shortest bond (to Te)", "isotope": "59Co", "quadrupole_coupling_size_MHz": 19.9, "highest_NQR_line_MHz": 4.26}, "Co2": {"Vzz_1e21_V_per_m2": 1.92, "asymmetry": 0.05, "Vzz_axis": "at 47° to its shortest bond (to Te)", "isotope": "59Co", "quadrupole_coupling_size_MHz": 19.5, "highest_NQR_line_MHz": 4.17}, "Rh": {"Vzz_1e21_V_per_m2": 0.94, "asymmetry": 0.44}, "Te1": {"Vzz_1e21_V_per_m2": 2.14, "asymmetry": 0.2}, "Te2": {"Vzz_1e21_V_per_m2": -5.5, "asymmetry": 0.29}, "Te3": {"Vzz_1e21_V_per_m2": 4.41, "asymmetry": 0.78}}}, "ground_state": {"method": "r²SCAN+rVV10", "program": "dft", "energy_above_hull_meV_per_atom": 29, "magnetic_order": "none"}, "notes_on_the_results": {"notes": ["At Co2, a coarser mesh of k-points changes the gradient by 5%.", "By Löwdin's projections, Co1's d orbitals hold 7.99 electrons, and dxy + dx²−y² − (dxz + dyz)/2 − dz² is +0.05, with z along the axis of Vzz; Co2's d orbitals hold 8.00 electrons, and dxy + dx²−y² − (dxz + dyz)/2 − dz² is +0.05, with z along the axis of Vzz. These counts move charge from anions to cations, so they compare only between sites with like neighbours, and to about 0.03 electron. A positive imbalance makes Vzz more positive, but uneven p orbitals, which aren't counted, often outweigh it.", "At Rh, Te1, Te2 and Te3, a coarser mesh of k-points may change the gradient by up to a quarter, or by 0.04 × 10²¹ V/m² where it is small."]}, "run_times": {"this_property": ["r²SCAN+rVV10 single point with electric field gradients, 2 runs (12 atoms): 11 s (336 k-points) and 35 s (672 k-points) on 16 vCPUs (AMD EPYC).", "r²SCAN+rVV10 single point (12 atoms, 336 k-points): 29 s on 16 vCPUs (AMD EPYC).", "Together these used 20 vCPU-minutes."]}}